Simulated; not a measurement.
{"formula": "CrTiWO6", "space_group": "P4_2nm", "property": "surface energy and band edges", "of": {"face": "(1 0 1)", "terminations": ["O, with Ti at 0.16 Å, O at 0.28 Å, O at 1.38 Å and W at 1.50 Å beneath it as cut", "O, with Cr at 0.12 Å, O at 0.26 Å, O at 1.38 Å and W at 1.48 Å beneath it as cut"]}, "method": {"name": "r²SCAN+U (U = 1 eV on Cr, 1.4 eV on Ti and 3 eV on W) on a slab", "program": "dft"}, "notes": ["The cut breaks 8.6 Cr–O (1.97 to 2.00 Å) and 8.6 Ti–O (1.97 to 2.04 Å) bonds per nm², for the two new faces together.", "The slab's two sides differ, so its energy and stress are their means, and any pair of numbers is in the order of the terminations.", "The slab is bare and stoichiometric. A learned potential (PET-OMat) chose its cut and starting positions, from which r²SCAN+U relaxed it, with its middle held.", "The values leave out spin–orbit coupling.", "The remaining notes are on the crystal's structure and ground state.", "The gap in r²SCAN+U may be too narrow, but a U on Mo or W can also open a gap in a crystal that is really a metal.", "The magnetic orders were compared without spin–orbit coupling, which is strong on W, and can change which is lowest.", "r²SCAN+U can choose the wrong magnetic order, or give one to a crystal that really has none."], "caution": "Some of these results are doubtful; see the notes after them.", "structure": {"cell": {"a": 4.573, "c": 9.117}, "sites": [["Cr", "2a", 0, 0, 0], ["Ti", "2a", 0, 0, 0.3384], ["W", "2a", 0, 0, 0.6665], ["O", "4c", 0.196, 0.196, 0.4956], ["O", "4c", 0.1961, 0.1961, 0.833], ["O", "4c", 0.2016, 0.2016, 0.167]], "relaxed_in": "r²SCAN+U (U = 1 eV on Cr, 1.4 eV on Ti and 3 eV on W)", "starting_structure": "a calculated one from the Alexandria database", "slab": {"atoms": 90, "thickness_A": 20.4, "surface_cell": {"a": 4.57, "b": 10.2, "gamma": 90.0}}}, "values": {"mean_surface_energy_J_per_m2": null, "ionisation_energy_eV": null, "electron_affinity_eV": null}, "ground_state": {"method": "r²SCAN+U", "program": "dft", "energy_above_hull_meV_per_atom": 6, "magnetic_order": "ferromagnetic"}, "notes_on_the_results": {"notes": ["Those differ slightly, which adds to the error of any difference between the runs, and can by itself fail a check.", "The slab, or the cell that it's set against, may not have kept the crystal's state of spins and orbitals, since the slab has under a quarter of that cell's gap. So its figures are unreliable, and none is given as a value.", "In the slab's middle, the orbitals that have a U started from the crystal's own filling. Near its faces they went on from a thinner slab's, which had started from that too. The free atoms were slightly shaken. Some or all of the outer Cr and W ions ended in another filling than the crystal's. The outer ions' other fillings weren't searched, and one may lie lower."], "on_the_method": {"known_error": "None applies, since it gives no value."}}, "run_times": {"this_property": ["The learned potential PET-OMat, first guess at the structure, which DFT may not use (18 atoms): 8 s on 4 vCPUs (Intel Xeon).", "The learned potential PET-OMat, screening and relaxations of candidate slabs, 4 runs: from 54 s (at most 96 atoms, 1 face) to 4.7 min (at most 96 atoms, 10 faces) on 16 vCPUs, summing to 9.8 min.", "r²SCAN+U relaxation in a fixed cell, 15 runs (spin-polarised): from 40 s (18 atoms, 90 k-points, 5 steps) to 35 min (90 atoms, 32 k-points, cell with vacuum, 11 steps) on 16 vCPUs, summing to 1.8 h.", "r²SCAN+U single point, 5 runs (18 atoms, spin-polarised): from 32 s (96 k-points) to 2.2 min (220 k-points) on 4 vCPUs (Intel Xeon), summing to 5.7 min.", "r²SCAN+U single point, 13 runs (spin-polarised): from 30 s (72 atoms, 6 k-points, cell with vacuum) to 24 min (90 atoms, 72 k-points, cell with vacuum) on 16 vCPUs, summing to 70 min.", "r²SCAN+U single point with band energies, 3 runs (spin-polarised, cell with vacuum): from 14 min (108 atoms, 20 k-points, bands at 17 k-points) to 19 min (90 atoms, 28 k-points, bands at 22 k-points) on 16 vCPUs (Intel Xeon), summing to 50 min.", "r²SCAN+U single point with band energies (18 atoms, 75 k-points, bands at 1 k-point, spin-polarised): 25 s on 4 vCPUs (Intel Xeon).", "HSE06 single point with band energies, 2 runs (18 atoms, 75 k-points, bands at 3 k-points, spin-polarised): 71 to 95 s each on 16 vCPUs (Intel Xeon).", "PBEsol+U single point, 2 runs (18 atoms, 18 k-points, spin-polarised): 11 s each on 4 vCPUs (AMD EPYC).", "PBEsol+U search for the lowest filling of the orbitals (18 atoms, 18 k-points, spin-polarised, light settings): 44 s on 4 vCPUs (AMD EPYC).", "HSE06 single point, unfinished, 2 runs (spin-polarised, cell with vacuum): 10 h (72 atoms, 6 k-points) and 10 h (54 atoms, 10 k-points) on 16 vCPUs (Intel Xeon).", "HSE06 single point (72 atoms, 6 k-points, spin-polarised, cell with vacuum): 1.7 h on 32 vCPUs (Intel Xeon).", "HSE06 single point (54 atoms, 8 k-points, spin-polarised, cell with vacuum): 60 min on 16 vCPUs (Intel Xeon).", "r²SCAN+U single point (90 atoms, 10 k-points, spin-polarised, cell with vacuum): 17 min on 16 vCPUs (Intel Xeon).", "r²SCAN+U single point (90 atoms, 72 k-points, spin-polarised, cell with vacuum): 2.3 h on 32 vCPUs (Intel Xeon).", "Together these used 533 vCPU-hours.", "These runs were for 4 cuts of its faces together."]}}